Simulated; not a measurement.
{"formula": "BaTaNbS6", "space_group": "P3", "property": "second-order optical susceptibility", "method": {"name": "r²SCAN perturbation theory to third order, for the electrons at low frequency with the ions held, on the structure from r²SCAN+rVV10", "program": "The DFT code, with our own scripts for the figures over directions", "known_error": "In our tests on CdTe, ZnGeP₂, GaAs and ZnO, whose gaps in r²SCAN are under 1.5 eV, the largest entries were 1.2, 1.2, 1.35 and 3.2 times those measured with infrared light (ZnO's by Zu et al., arXiv:2304.14532), and a smaller entry was far rougher."}, "notes": ["The response has local fields but no excitons, and keeps r²SCAN's own gap, which is about 1.3 eV on its k-mesh, though a mesh can miss the band edges.", "d is half of χ⁽²⁾, in Voigt's notation with x along a and z along c. Symmetry, and Kleinman's at low frequency, gives the entries that aren't listed, and all change sign in the inverted crystal.", "A powder's d is Kurtz and Perry's root mean square over orientations, which ignores phase matching. The largest d is a size, without its sign.", "The values leave out spin–orbit coupling.", "The remaining notes are on the crystal's structure and ground state.", "The gap in r²SCAN+rVV10 is typically 20 to 30% too narrow, by our tests."], "caution": "The crystal's structure or ground state is in some doubt; see the notes after the results.", "structure": {"cell": {"a": 6.335, "c": 6.305}, "sites": [["Ba", "1a", 0, 0, 0], ["Ta", "1b", "1/3", "2/3", 0.3879], ["Nb", "1c", "2/3", "1/3", 0.4125], ["S", "3d", 0.0043, 0.3545, 0.6054], ["S", "3d", 0.478, 0.4741, 0.1413]], "relaxed_in": "r²SCAN+rVV10", "starting_structure": "a calculated one from the Alexandria database"}, "values": {"powder_d_pm_per_V": 30.7, "largest_d_with_pump_and_harmonic_polarised_alike_pm_per_V": 44.1, "light_polarised_for_that_d": "at θ = 68° from z and φ = −6° from x", "d_pm_per_V": {"d11": -32.4, "d33": -17.0, "d31": -16.7, "d22": -10.4}, "refractive_indices_for_light_polarised": {"across c": 3.089, "along c": 2.447}, "miller_ratio_pm_per_V": 0.077}, "ground_state": {"method": "r²SCAN+rVV10", "program": "dft", "energy_above_hull_meV_per_atom": 69, "magnetic_order": "none"}, "notes_on_the_results": {"notes": ["Miller's ratio is the powder's d over the cube of the mean linear susceptibility. The run bounds its own numerical error at 0.02 pm/V in an entry of d.", "The remaining notes are on the crystal's structure and ground state.", "The crystal's relaxation moved far from the starting structure."]}, "run_times": {"this_property": ["r²SCAN DFPT Raman tensors and χ⁽²⁾ with their ground state (9 atoms, 4×4×4 k-mesh, 6×6×6 k-mesh for the density and further k-points of its own for the field's response): 2.3 min on 16 vCPUs (AMD EPYC)."]}}